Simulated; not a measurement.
{"formula": "MgMnWO6", "space_group": "P4_2nm", "property": "relaxed structure and formation energy", "method": {"name": "r²SCAN+U (U = 1.7 eV on Mn and 3 eV on W)", "program": "dft", "known_error": "On oxides and halides with a U in our tests, it missed measured formation enthalpies by 0.03 eV per atom and volumes by 1% on average. Its competing phases and elements may have used any of our builds. Put on one zero, their energies agreed within 0.13 meV per atom in nine of ten, but about one magnetic run in fifty ended in another state."}, "notes": ["A learned potential took the relaxation's first steps, and DFT finished it. No distortion of lower symmetry was looked for, except any that an order of spins or orbitals brings, so the crystal may be unstable against one.", "The values with spin–orbit coupling rest on a further run, with no atom moved and the spins started along c. All the others leave it out.", "The hull is built from a list of measured and predicted phases of these elements, in the same method. Most of those were relaxed by a learned potential and then loosely by DFT, which in a few left the potential's cell as it was.", "The energies of the metals with a U, and of O₂, F₂ and Cl₂, each have a shift that is fitted to measured formation enthalpies.", "A label such as O1 counts that element's sites, in the structure's order.", "The formation energy is relative to hcp Mg, Mn's fitted energy, W's fitted energy and O₂'s fitted energy.", "Our list of phases has no other structure of this formula, so none was compared.", "Its gap is called direct or indirect in the zone of the magnetic cell, which is twice as large as the crystal's primitive cell and folds its bands.", "The formation energy isn't corrected for spin–orbit coupling.", "In our tests on oxides, the gap in r²SCAN with a U missed measured ones by 0.5 eV on average, and was about as often too wide as too narrow.", "r²SCAN+U can choose the wrong magnetic order, or give one to a crystal that really has none."], "structure": {"cell": {"a": 4.582, "c": 8.852}, "sites": [["Mg", "2a", 0, 0, 0], ["Mn", "2a", 0, 0, 0.3293], ["W", "2a", 0, 0, 0.667], ["O", "4c", 0.1848, 0.1848, 0.4954], ["O", "4c", 0.2024, 0.2024, 0.1739], ["O", "4c", 0.2072, 0.2072, 0.8169]], "relaxed_in": "r²SCAN+U (U = 1.7 eV on Mn and 3 eV on W)", "before_relaxation": {"source": "a calculated one from the Alexandria database", "space_group": "P4_2nm", "cell": {"a": 4.653, "c": 9.02}, "sites": [["Mg", "2a", 0, 0, 0], ["Mn", "2a", 0, 0, 0.3292], ["W", "2a", 0, 0, 0.6667], ["O", "4c", 0.1855, 0.1855, 0.4962], ["O", "4c", 0.2014, 0.2014, 0.1724], ["O", "4c", 0.2059, 0.2059, 0.8185]]}}, "values": {"formation_energy_eV_per_atom": -2.286, "energy_above_hull_meV_per_atom": 61, "band_gap_eV": 1.38, "gap_is_direct": true, "least_direct_gap_eV": 1.38, "density_g_per_cm3": 6.42, "volume_Å3_per_atom": 10.32, "magnetic_order": "antiferromagnetic", "kind_of_order_is_decided_in_this_method": true, "net_moment_μB_per_formula_unit": 0.0, "band_gap_with_spin_orbit_eV": 1.38, "dimensions_of_bonding": 3, "is_polar": true, "nearest_neighbours_Å": {"W–O": 1.89, "Mn–O": 1.9, "Mg–O": 2.02}, "neighbours": {"Mg": "6 O (2 at 2.02, 2 at 2.04 and 2 at 2.10 Å) [MgO₆ octahedron, angles 79 to 100°]", "Mn": "6 O at 1.90 Å [MnO₆ octahedron, angles 78 to 97°]", "W": "6 O (2 at 1.89 and 4 at 1.93 Å) [WO₆ octahedron, angles 76 to 96°]", "O1": "1 Mn at 1.90 Å, 1 W at 1.93 Å and 1 Mg at 2.04 Å", "O2": "1 Mn at 1.90 Å, 1 W at 1.93 Å and 1 Mg at 2.02 Å", "O3": "1 W at 1.89 Å, 1 Mn at 1.90 Å and 1 Mg at 2.10 Å"}, "shortest_distances_of_other_pairs_Å": {"Mg–Mn": 2.91, "Mg–W": 2.95, "Mn–W": 2.99}, "lowest_mixture_of_other_formulas": [{"formula": "MgWO4", "space_group": "P2/c", "share_of_atoms": 0.667, "formation_energy_eV_per_atom": -2.603, "structure_is_from": "the Materials Project"}, {"formula": "MnO2", "space_group": "P4_2/mnm", "share_of_atoms": 0.333, "formation_energy_eV_per_atom": -1.836, "structure_is_from": "the Materials Project"}], "energy_above_that_mixture_meV_per_atom": 61}, "notes_on_the_results": {"notes": ["Through its 6 O, Mg shares edges with 1 Mn and 1 W, and corners with 4 Mn and 4 W. Through its 6 O, Mn shares edges with 1 Mg and 1 W, and corners with 4 Mg and 4 W. Through its 6 O, W shares edges with 1 Mg and 1 Mn, and corners with 4 Mg and 4 Mn.", "Occupations of the d shells' natural orbitals, out of 1 for each spin, with U = 1.7 eV on Mn and 3 eV on W: Mn, majority 0.99 × 3, 0.48, 0.45 and minority 0.33, 0.30, 0.14, 0.13, 0.10; W, majority 0.39 × 2, 0.35, 0.34, 0.30 and minority 0.39 × 2, 0.35, 0.33, 0.28."]}, "run_times": {"relaxation_and_ground_state": ["The learned potential PET-OMat, first guess at the structure, which DFT may not use (18 atoms): 9 s on 4 vCPUs (Intel Xeon).", "r²SCAN+U single point (18 atoms, 75 k-points, spin-polarised): 22 s on 4 vCPUs (AMD EPYC).", "r²SCAN+U single point, 2 runs (36 atoms, 32 k-points, spin-polarised, light settings): 20 to 21 s each on 16 vCPUs (AMD EPYC).", "r²SCAN+U relaxation (18 atoms, 100 k-points, spin-polarised, 7 steps): 20 s on 16 vCPUs (AMD EPYC).", "r²SCAN+U single point, 7 runs: from 10 s (18 atoms, 75 k-points, light settings) to 33 s (18 atoms, 192 k-points, spin-polarised) on 4 vCPUs (AMD EPYC), summing to 2.6 min.", "r²SCAN+U single point, 4 runs (spin-polarised): from 16 s (18 atoms, 256 k-points) to 43 s (36 atoms, 128 k-points) on 16 vCPUs (AMD EPYC), summing to 1.7 min.", "r²SCAN+U single point with band energies, 3 runs (36 atoms, spin-polarised): from 17 s (3×3×3 k-mesh, bands at 7 k-points) to 51 s (128 k-points, bands at 39 k-points) on 16 vCPUs (AMD EPYC), summing to 97 s.", "r²SCAN+U+SOC single point with band energies (36 atoms, 3×3×3 k-mesh, bands at 7 k-points): 32 s on 16 vCPUs (AMD EPYC).", "Together these used 90 vCPU-minutes."]}}